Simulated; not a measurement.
{"material": "amorphous SiO₂/largely crystalline HfO₂ with an oxide layer of C, at 10.9×10¹⁴ cations/cm²", "family": "thinner and thicker dipole layers between amorphous silica and largely crystalline hafnia", "design": {"dopant": "C", "codopant": null, "share": 50, "cations": 12}, "added_cations_1e14_per_cm2": {"C": 10.88}, "method": "Learned potentials made this structure. NEP89 quenched the two films, and PET-MAD relaxed them, and then, with every mass set to 25 u, melted the middle of the stack at 5000 K, held it at 3200 K for 4.5 ps, cooled it to 1400 K in 9 ps and then to 100 K, and relaxed it. r²SCAN at 500 eV (PAW, Γ point, dipole correction) then relaxed it for up to 12 steps, towards 0.12 eV/Å. Atoms tagged 0 stayed where the potentials put them, and those tagged 2 moved as one body. The undoped stacks' and crystalline oxides' values were calculated beforehand in the DFT code, with the same PAW files. A threshold shift is the vacuum step of a blank, which is the same stack with a layer of HfO₂, less this stack's. In trials with C alone, at eight cations a cell, no chain of bonds joined the silica to the hafnia in 12 of 16 cells. The shift of such a cell is that of two separate faces with the oxide between them, and not of a bonded gate stack. About half of the carbon was free CO₂. The blank's layer has as many cations as this one. What HSE06 adds to the blank is taken from a blank with eight. No cell was tested for whether bonds still join the silica to the hafnia.", "check_against_measurements": "At this dose the method failed its check. With La, Al and Y, mean shifts from the blank were 0.37 V off, where predicting no shift gives 0.29, though the three came out in the measured order. From the stack with no layer, which wasn't the check's zero, they were 0.20 V off. The measured values were interpolated or scaled from other doses, and the other elements and quantities are unchecked at this one. No measured shift was compared for C.", "limits": "There is no silicon channel, gate metal or fixed charge, and the layer was put at the interface by hand. The potentials have no explicit long-range electrostatics. PET-MAD's energies favour large dipoles more than r²SCAN's do, so it probably exaggerates differences between layers. The slab's free faces can set its gap. The melt's height is fixed by an assumed volume for each oxide, which the added thickness mostly repeats.", "note": "This is one small glass. Its step scatters from glass to glass by 0.6 to 1.2 V, depending on the layer, so only the mean of many is a prediction. A state's shares are as the DFT code divides it among the atoms, and another division would give other shares.", "zero_of_the_shifts": "The blank only adds HfO₂ to HfO₂, which should shift nothing, yet its vacuum step lies 0.41 ± 0.05 V from that of the stack with no layer, for an unknown cause. So the zero of these shifts is unsure by about that much, and those from the blank were mostly more negative than the measured ones.", "r2SCAN": {"vacuum_step_hafnia_less_silica_eV": 0.715, "slab_gap_eV": 3.367, "highest_filled_state_shares": {"O": 0.94, "Si": 0.0, "Hf": 0.05, "C": 0.01}, "lowest_empty_state_shares": {"O": 0.72, "Si": 0.26, "Hf": 0.0, "C": 0.01}, "threshold_shift_V": -2.802, "largest_force_left_eV_per_angstrom": 0.522, "dopants": {"C": {"effective_coordination_number": 1.92, "oxygen_bond_angstrom": 1.159, "share_of_its_oxygens_on_Si": 0.0, "share_of_its_oxygens_on_Hf": 0.17}}, "Si_O_Si_bridges": 48, "oxygens_on_one_Si": 0, "O_O_bonds": 1}, "structure_from_the_learned_potentials": {"cell_angstrom": [10.5, 10.5, 32.0], "elements": "O O Si O Si O O O O O Si Si O O O O O O O Si O O Si O O O O O Si O O O O Si O Si O Si O O Si O O O Si O O O Si O Si Si Si Si Si O O O O O O O O O Si Si Si Si O Si O Si O O O Hf O O O O O O O Hf Hf O O O O O Hf Hf O O O O O O Hf Hf O O Hf O Hf O O Hf Hf O Hf Hf O O Hf O Hf O O Hf O O O O O O Hf O Hf O O Hf O O O Hf O Hf Hf O O Hf Hf O O O O O O C O O C O O C O O C O C O O C O C C O C O C O O O C C O O O O", "tags": "111011001000011111000100110010101011101010011011010000000011000001111111212212121112222111212211112111111221122112221222212122221122111211222112111111111111111111111111111111111111", "positions_angstrom": [[2.117, 3.463, 11.738], [10.218, 4.712, 9.41], [2.02, 0.604, 9.376], [2.556, 7.418, 8.599], [1.286, 2.078, 11.726], [7.711, 1.74, 12.863], [2.048, 0.667, 7.772], [3.734, 3.728, 5.838], [1.576, 9.577, 9.724], [0.396, 8.59, 7.554], [4.088, 7.032, 8.248], [5.14, 9.681, 6.719], [4.251, 5.845, 7.161], [2.308, 0.986, 12.378], [5.614, 6.525, 17.47], [8.478, 4.069, 12.205], [0.144, 7.386, 9.779], [0.767, 5.68, 11.583], [7.866, 5.01, 7.449], [4.957, 4.532, 6.523], [5.914, 10.472, 7.921], [8.29, 10.458, 9.124], [1.022, 4.642, 8.412], [4.654, 8.32, 7.458], [9.032, 2.087, 10.56], [6.26, 8.918, 10.024], [7.579, 8.41, 7.75], [7.849, 2.363, 8.189], [8.931, 2.522, 12.107], [9.134, 9.117, 5.677], [10.439, 2.251, 12.629], [1.551, 3.405, 7.5], [7.255, 4.197, 9.811], [1.189, 8.236, 8.902], [6.57, 9.98, 12.372], [10.145, 6.012, 10.436], [5.357, 7.55, 12.062], [7.139, 3.821, 8.269], [3.48, 5.682, 11.674], [9.204, 5.132, 5.306], [2.158, 4.949, 11.128], [6.347, 9.361, 5.644], [3.873, 10.435, 6.046], [2.231, 4.9, 9.486], [5.6, 9.017, 11.501], [7.524, 7.031, 5.563], [6.111, 5.252, 11.707], [3.468, 1.02, 10.015], [2.306, 0.413, 6.188], [4.117, 9.662, 11.599], [7.704, 5.474, 5.901], [7.001, 9.549, 8.744], [0.225, 5.644, 5.694], [2.143, 3.384, 5.958], [7.676, 8.526, 6.124], [5.615, 3.677, 7.739], [6.231, 4.824, 5.494], [2.024, 1.841, 5.455], [4.854, 6.565, 9.616], [1.016, 1.614, 10.174], [0.423, 7.21, 5.238], [0.58, 5.734, 7.288], [1.295, 9.807, 5.522], [1.266, 4.502, 5.129], [0.193, 8.676, 5.962], [4.923, 6.245, 11.224], [7.598, 4.96, 11.174], [7.961, 1.479, 9.544], [8.606, 6.214, 10.897], [6.471, 1.073, 12.055], [6.602, 1.381, 10.454], [3.719, 0.722, 11.608], [9.212, 6.899, 25.036], [2.242, 0.26, 21.251], [7.462, 9.652, 26.81], [5.714, 8.363, 26.43], [3.981, 0.296, 23.185], [2.216, 4.379, 24.846], [2.178, 7.963, 21.161], [3.966, 1.969, 26.869], [7.185, 9.553, 16.506], [2.199, 2.707, 21.189], [5.676, 5.627, 21.263], [9.218, 3.12, 26.434], [0.463, 0.535, 25.336], [5.72, 4.371, 24.849], [0.468, 1.969, 26.863], [9.062, 2.298, 16.832], [0.463, 0.278, 23.172], [3.982, 3.015, 22.974], [9.212, 8.364, 26.428], [9.196, 9.345, 22.672], [3.959, 9.653, 26.804], [7.463, 7.212, 26.857], [3.937, 5.524, 23.184], [2.661, 3.81, 18.337], [3.984, 8.248, 22.926], [5.738, 0.33, 21.246], [7.464, 5.78, 25.33], [7.465, 1.563, 21.625], [7.453, 0.268, 23.207], [9.307, 7.947, 21.127], [5.703, 9.431, 22.693], [0.457, 2.989, 23.001], [2.214, 9.371, 22.695], [3.961, 7.214, 26.856], [3.964, 4.409, 26.802], [2.207, 4.113, 22.712], [0.451, 1.54, 21.574], [0.459, 9.655, 26.801], [3.962, 5.782, 25.33], [7.593, 6.736, 21.368], [7.467, 2.995, 23.036], [7.468, 1.967, 26.871], [3.964, 0.535, 25.342], [0.465, 4.41, 26.797], [3.878, 6.746, 21.532], [5.718, 9.622, 24.851], [2.214, 6.902, 25.032], [5.718, 3.118, 26.437], [2.216, 1.65, 25.048], [9.198, 2.706, 21.178], [5.713, 6.896, 25.04], [0.463, 8.252, 22.992], [2.211, 9.625, 24.846], [9.216, 4.374, 24.847], [2.217, 3.121, 26.432], [5.717, 1.646, 25.055], [3.984, 1.57, 21.571], [9.183, 0.256, 21.256], [9.214, 1.65, 25.05], [7.465, 0.532, 25.343], [0.48, 5.528, 23.181], [7.49, 5.521, 23.135], [7.394, 8.244, 22.765], [2.213, 8.366, 26.425], [8.555, 7.749, 17.008], [5.736, 4.186, 22.696], [0.463, 5.784, 25.324], [7.468, 4.408, 26.805], [9.208, 9.625, 24.85], [9.217, 4.118, 22.719], [0.49, 6.794, 21.551], [0.464, 7.214, 26.852], [3.821, 1.95, 19.087], [3.95, 6.668, 19.075], [1.432, 8.494, 13.321], [6.483, 7.953, 20.079], [3.904, 7.736, 15.233], [4.81, 6.617, 18.284], [9.292, 5.47, 21.229], [0.455, 6.639, 19.089], [3.29, 3.402, 15.46], [0.64, 1.058, 19.126], [2.962, 9.832, 15.552], [0.852, 6.799, 18.006], [4.932, 1.551, 12.335], [6.139, 2.596, 15.85], [3.428, 8.784, 15.379], [7.406, 4.475, 15.36], [10.217, 5.616, 14.521], [9.667, 6.576, 14.18], [10.086, 0.271, 16.368], [7.718, 5.409, 19.202], [0.271, 4.657, 14.872], [6.775, 3.535, 15.604], [9.568, 1.287, 16.585], [2.211, 5.474, 21.224], [0.468, 9.084, 13.066], [2.814, 2.346, 15.494], [7.866, 8.648, 16.752], [1.747, 9.665, 18.376], [5.758, 2.779, 21.172], [5.365, 8.182, 20.981], [1.204, 0.099, 18.759], [3.231, 2.889, 18.723], [3.774, 4.457, 15.464], [7.832, 4.56, 18.48], [1.24, 6.943, 16.932], [10.003, 9.673, 12.808]]}, "structure_after_r2SCAN": {"cell_angstrom": [10.5, 10.5, 32.0], "elements": "O O Si O Si O O O O O Si Si O O O O O O O Si O O Si O O O O O Si O O O O Si O Si O Si O O Si O O O Si O O O Si O Si Si Si Si Si O O O O O O O O O Si Si Si Si O Si O Si O O O Hf O O O O O O O Hf Hf O O O O O Hf Hf O O O O O O Hf Hf O O Hf O Hf O O Hf Hf O Hf Hf O O Hf O Hf O O Hf O O O O O O Hf O Hf O O Hf O O O Hf O Hf Hf O O Hf Hf O O O O O O C O O C O O C O O C O C O O C O C C O C O C O O O C C O O O O", "tags": "111011001000011111000100110010101011101010011011010000000011000001111111212212121112222111212211112111111221122112221222212122221122111211222112111111111111111111111111111111111111", "positions_angstrom": [[2.118, 3.461, 11.747], [10.214, 4.704, 9.403], [2.029, 0.6, 9.375], [2.556, 7.418, 8.599], [1.297, 2.068, 11.728], [7.72, 1.728, 12.846], [2.048, 0.667, 7.772], [3.734, 3.728, 5.838], [1.581, 9.576, 9.724], [0.396, 8.59, 7.554], [4.088, 7.032, 8.248], [5.14, 9.681, 6.719], [4.251, 5.845, 7.161], [2.325, 0.974, 12.365], [5.975, 6.011, 16.999], [8.496, 4.063, 12.177], [0.15, 7.378, 9.774], [0.756, 5.673, 11.575], [7.866, 5.01, 7.449], [4.957, 4.532, 6.523], [5.914, 10.472, 7.921], [8.29, 10.456, 9.121], [1.022, 4.642, 8.412], [4.654, 8.32, 7.458], [9.04, 2.083, 10.551], [6.269, 8.906, 10.02], [7.579, 8.41, 7.75], [7.849, 2.363, 8.189], [8.942, 2.514, 12.103], [9.134, 9.117, 5.677], [10.445, 2.221, 12.62], [1.551, 3.405, 7.5], [7.254, 4.196, 9.808], [1.189, 8.236, 8.902], [6.585, 9.968, 12.361], [10.138, 6.008, 10.425], [5.363, 7.54, 12.062], [7.139, 3.821, 8.269], [3.471, 5.693, 11.664], [9.204, 5.132, 5.306], [2.152, 4.945, 11.133], [6.347, 9.361, 5.644], [3.873, 10.435, 6.046], [2.223, 4.895, 9.491], [5.613, 9.004, 11.498], [7.524, 7.031, 5.563], [6.108, 5.242, 11.698], [3.479, 1.01, 10.008], [2.306, 0.413, 6.188], [4.135, 9.655, 11.582], [7.704, 5.474, 5.901], [7.001, 9.549, 8.744], [0.225, 5.644, 5.694], [2.143, 3.384, 5.958], [7.676, 8.526, 6.124], [5.615, 3.677, 7.739], [6.231, 4.824, 5.494], [2.024, 1.841, 5.455], [4.856, 6.569, 9.615], [1.035, 1.623, 10.168], [0.423, 7.21, 5.238], [0.58, 5.734, 7.288], [1.295, 9.807, 5.522], [1.266, 4.502, 5.129], [0.193, 8.676, 5.962], [4.921, 6.239, 11.223], [7.597, 4.959, 11.17], [7.967, 1.477, 9.54], [8.599, 6.213, 10.882], [6.483, 1.06, 12.047], [6.611, 1.378, 10.45], [3.735, 0.714, 11.6], [9.5, 6.34, 24.489], [2.514, -0.29, 20.68], [7.75, 9.092, 26.263], [6.003, 7.803, 25.883], [4.252, -0.263, 22.625], [2.505, 3.82, 24.3], [2.465, 7.422, 20.625], [4.254, 1.41, 26.322], [7.557, 9.625, 17.412], [2.501, 2.171, 20.616], [5.973, 5.075, 20.703], [9.507, 2.561, 25.887], [0.752, -0.024, 24.789], [6.008, 3.811, 24.303], [0.756, 1.41, 26.316], [9.214, 2.004, 15.617], [0.748, -0.274, 22.612], [4.27, 2.454, 22.427], [9.501, 7.804, 25.882], [9.49, 8.806, 22.124], [4.248, 9.094, 26.257], [7.752, 6.652, 26.31], [4.236, 4.965, 22.628], [3.397, 3.314, 17.74], [4.276, 7.7, 22.382], [6.025, -0.222, 20.71], [7.752, 5.22, 24.783], [7.751, 1.019, 21.075], [7.754, -0.282, 22.65], [9.6, 7.403, 20.592], [5.991, 8.882, 22.158], [0.753, 2.437, 22.441], [2.5, 8.828, 22.148], [4.249, 6.654, 26.309], [4.252, 3.849, 26.255], [2.504, 3.563, 22.16], [0.742, 1.003, 21.032], [0.748, 9.095, 26.254], [4.251, 5.223, 24.783], [7.872, 6.186, 20.841], [7.748, 2.445, 22.48], [7.756, 1.408, 26.324], [4.253, -0.024, 24.795], [0.754, 3.85, 26.251], [4.174, 6.207, 21.0], [6.006, 9.062, 24.305], [2.503, 6.342, 24.485], [6.007, 2.558, 25.89], [2.505, 1.09, 24.501], [9.487, 2.165, 20.628], [6.002, 6.336, 24.493], [0.753, 7.701, 22.465], [2.5, 9.066, 24.299], [9.504, 3.815, 24.3], [2.505, 2.562, 25.885], [6.005, 1.087, 24.508], [4.269, 1.018, 21.027], [9.483, -0.297, 20.682], [9.503, 1.09, 24.503], [7.754, -0.027, 24.796], [0.766, 4.964, 22.632], [7.77, 4.969, 22.582], [7.681, 7.708, 22.205], [2.501, 7.806, 25.879], [8.891, 7.717, 17.511], [6.018, 3.633, 22.144], [0.751, 5.225, 24.778], [7.757, 3.848, 26.258], [9.496, 9.065, 24.303], [9.504, 3.566, 22.175], [0.778, 6.256, 21.04], [0.753, 6.654, 26.305], [4.175, 1.257, 18.504], [4.256, 6.235, 18.543], [1.592, 8.469, 13.469], [6.748, 7.357, 19.491], [4.288, 8.168, 15.67], [5.167, 6.152, 17.813], [9.569, 4.925, 20.688], [0.766, 6.021, 18.572], [2.83, 3.607, 14.845], [0.898, 0.589, 18.554], [3.426, 10.322, 15.598], [1.264, 6.242, 17.544], [4.946, 1.535, 12.331], [5.842, 2.842, 15.816], [3.852, 9.242, 15.637], [7.272, 4.399, 14.864], [9.943, 5.748, 14.293], [9.411, 6.726, 13.963], [10.299, -0.044, 15.688], [8.17, 4.941, 18.614], [-0.025, 4.772, 14.626], [6.562, 3.621, 15.341], [9.758, 0.983, 15.648], [2.51, 4.938, 20.684], [0.687, 9.043, 13.027], [2.23, 2.62, 14.994], [8.208, 8.663, 17.488], [1.801, 9.048, 17.918], [6.034, 2.238, 20.608], [5.678, 7.629, 20.423], [1.371, -0.443, 18.268], [3.773, 2.297, 18.138], [3.432, 4.591, 14.692], [8.422, 4.191, 17.812], [1.722, 6.436, 16.504], [10.281, 9.611, 12.573]]}, "run_times": ["melt and quench of 2 cells with the learned potential PET-MAD, 64 runs (180 atoms): 2,877 to 6,051 s each on 4 vCPUs (AMD EPYC, Intel Xeon).", "r²SCAN relaxation, 117 runs (180 atoms): 285 to 1,718 s each on 16 vCPUs (AMD EPYC, Intel Xeon).", "HSE06 single point, 3 runs (180 atoms): 545 to 676 s each on 16 vCPUs (AMD EPYC).", "r²SCAN relaxation, 4 runs (180 atoms): 902 to 1,943 s each on 16 vCPUs (AMD EPYC, Intel Xeon)."]}